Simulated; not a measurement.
{"series": "a molecule that passivates one dangling bond and frees an H atom (at H116, a dangling bond on Si, backed by two Ge and one Si) in a stack of HfO₂/SiO₂ on Si₀.₇₅Ge₀.₂₅(001), by the molecule", "what_changes": "the molecule", "about": "These values are gathered from the members' own records, and the series may have further members that aren't given here. A pair of members is compared in the methods that have both. The methods disagree on it if two put it in opposite orders, each by more than any stated margin, and it's otherwise too close to tell if one is within that margin. Signs are counted likewise. A percentage is null where the mean size is within the margin. Agreement between methods doesn't show that they're right.", "quantities": [{"quantity": "the barrier from the start, in eV", "methods_and_checks": ["Plane-wave PAW DFT, with waves that fade out about a cutoff of 510 eV and end at 561, the one k-point (¼, ¼, ¼) and 0.01 eV of Gaussian smearing. A learned potential proposed each route, and r²SCAN and HSE06 each relaxed its ends and its elastic band, unless a member's note says otherwise. The other hybrids are single points on HSE06's path, and the other functionals on r²SCAN's. Each member has its own lowest route, so the partner atoms can differ, as well as what the series changes. A route has a start and an end. Each is this route's own local minimum, with the reactants or the products side by side, and their lowest form can lie well under it. A site alone was relaxed once from the clean stack's structure, with no search for lower forms. Against 10 measured activation energies of H₂'s reaction with dangling bonds and of the H's loss, with zero-point terms, HSE06 was 0.35 eV off on average (16% of their size). That missed our marks, but beat predicting no change between like cases. The others' mean misses were: HISS 0.36 eV (17%), r²SCAN 0.39 eV (18%). At the Si and Ge of a channel, its barriers counted from H₂ in the gas were on average 0.33 eV too low (21%), and its energies to free an H atom 0.48 eV too high (18%). Some of the measured barriers count from H₂ dissolved in the oxide, which could move that first error by 0.1 eV (6%) either way. Those are all in Si, SiGe, SiC or SiO₂, and no other material's, passivant's or step's energy was checked."], "members": [{"member": "HCl", "note": "In HSE06 and r²SCAN the H that is given off ends bonded to Si12, and not as a free atom."}, {"member": "HF", "note": "In HSE06 and r²SCAN the H that is given off ends bonded to Si11, and not as a free atom."}, {"member": "H₂", "note": "In HSE06 and r²SCAN the H that is given off ends bonded to Ge16, and not as a free atom. In HSE06 and r²SCAN the program warned that an end may lie above its minimum, which would make the barrier from it too low. In HSE06 the path passes a well of at least 0.55 eV, so it is more than one step, and only one of its tops was climbed. In HSE06 the path dips at least 0.55 eV under its end on that side of the top, so the barrier from that dip is higher. In r²SCAN the path dips at least 0.13 eV under its end on that side of the top, so the barrier from that dip is higher.", "HSE06": 1.03, "HISS": 1.06, "LC-ωPBE": 1.03, "r²SCAN+rVV10": 0.98, "RPBE": 1.08}, {"member": "H₂O", "note": "In HSE06 and r²SCAN the H that is given off ends bonded to Si3, and not as a free atom. In HSE06 and r²SCAN an atom over 5 Å away moves by over 0.4 Å between the ends, so the energies may include a change in the stack itself.", "HSE06": 1.25, "HISS": 1.34, "LC-ωPBE": 1.3, "r²SCAN": 1.13, "r²SCAN+rVV10": 1.12, "RPBE": 1.18}, {"member": "NH₃", "note": "In HSE06 and r²SCAN the step between the relaxed ends differs from its name, as Si131–N290 also forms and Si6–N290 is bonded at both ends. In HSE06 and r²SCAN the H that is given off ends bonded to Si11, and not as a free atom.", "HSE06": 1.36, "HISS": 1.47, "LC-ωPBE": 1.47, "r²SCAN": 1.25, "r²SCAN+rVV10": 1.24, "RPBE": 1.24}]}, {"quantity": "the reverse barrier, in eV", "methods_and_checks": ["Plane-wave PAW DFT, with waves that fade out about a cutoff of 510 eV and end at 561, the one k-point (¼, ¼, ¼) and 0.01 eV of Gaussian smearing. A learned potential proposed each route, and r²SCAN and HSE06 each relaxed its ends and its elastic band, unless a member's note says otherwise. The other hybrids are single points on HSE06's path, and the other functionals on r²SCAN's. Each member has its own lowest route, so the partner atoms can differ, as well as what the series changes. A route has a start and an end. Each is this route's own local minimum, with the reactants or the products side by side, and their lowest form can lie well under it. A site alone was relaxed once from the clean stack's structure, with no search for lower forms. Against 10 measured activation energies of H₂'s reaction with dangling bonds and of the H's loss, with zero-point terms, HSE06 was 0.35 eV off on average (16% of their size). That missed our marks, but beat predicting no change between like cases. The others' mean misses were: HISS 0.36 eV (17%), r²SCAN 0.39 eV (18%). At the Si and Ge of a channel, its barriers counted from H₂ in the gas were on average 0.33 eV too low (21%), and its energies to free an H atom 0.48 eV too high (18%). Some of the measured barriers count from H₂ dissolved in the oxide, which could move that first error by 0.1 eV (6%) either way. Those are all in Si, SiGe, SiC or SiO₂, and no other material's, passivant's or step's energy was checked."], "members": [{"member": "HCl", "note": "In HSE06 and r²SCAN the H that is given off ends bonded to Si12, and not as a free atom.", "HSE06": 0.86, "HISS": 1.01, "LC-ωPBE": 1.23, "r²SCAN": 0.82, "r²SCAN+rVV10": 0.82}, {"member": "HF", "note": "In HSE06 and r²SCAN the H that is given off ends bonded to Si11, and not as a free atom.", "HISS": 1.82, "LC-ωPBE": 1.82, "r²SCAN+rVV10": 1.66, "RPBE": 1.54}, {"member": "H₂", "note": "In HSE06 and r²SCAN the H that is given off ends bonded to Ge16, and not as a free atom. In HSE06 and r²SCAN the program warned that an end may lie above its minimum, which would make the barrier from it too low. In HSE06 the path passes a well of at least 0.55 eV, so it is more than one step, and only one of its tops was climbed. In HSE06 the path dips at least 0.55 eV under its end on that side of the top, so the barrier from that dip is higher. In r²SCAN the path dips at least 0.13 eV under its end on that side of the top, so the barrier from that dip is higher.", "HSE06": 0.43, "HISS": 0.39, "r²SCAN": 0.42, "r²SCAN+rVV10": 0.4, "RPBE": 0.51}, {"member": "H₂O", "note": "In HSE06 and r²SCAN the H that is given off ends bonded to Si3, and not as a free atom. In HSE06 and r²SCAN an atom over 5 Å away moves by over 0.4 Å between the ends, so the energies may include a change in the stack itself.", "HSE06": 1.29, "LC-ωPBE": 1.48, "r²SCAN": 1.24, "r²SCAN+rVV10": 1.21, "RPBE": 1.05}, {"member": "NH₃", "note": "In HSE06 and r²SCAN the step between the relaxed ends differs from its name, as Si131–N290 also forms and Si6–N290 is bonded at both ends. In HSE06 and r²SCAN the H that is given off ends bonded to Si11, and not as a free atom.", "HSE06": 0.5, "HISS": 0.57, "LC-ωPBE": 0.66, "r²SCAN": 0.44, "r²SCAN+rVV10": 0.43, "RPBE": 0.42}]}, {"quantity": "the reaction energy, in eV", "methods_and_checks": ["Plane-wave PAW DFT, with waves that fade out about a cutoff of 510 eV and end at 561, the one k-point (¼, ¼, ¼) and 0.01 eV of Gaussian smearing. A learned potential proposed each route, and r²SCAN and HSE06 each relaxed its ends and its elastic band, unless a member's note says otherwise. The other hybrids are single points on HSE06's path, and the other functionals on r²SCAN's. Each member has its own lowest route, so the partner atoms can differ, as well as what the series changes. A route has a start and an end. Each is this route's own local minimum, with the reactants or the products side by side, and their lowest form can lie well under it. A site alone was relaxed once from the clean stack's structure, with no search for lower forms. Against 10 measured activation energies of H₂'s reaction with dangling bonds and of the H's loss, with zero-point terms, HSE06 was 0.35 eV off on average (16% of their size). That missed our marks, but beat predicting no change between like cases. The others' mean misses were: HISS 0.36 eV (17%), r²SCAN 0.39 eV (18%). At the Si and Ge of a channel, its barriers counted from H₂ in the gas were on average 0.33 eV too low (21%), and its energies to free an H atom 0.48 eV too high (18%). Some of the measured barriers count from H₂ dissolved in the oxide, which could move that first error by 0.1 eV (6%) either way. Those are all in Si, SiGe, SiC or SiO₂, and no other material's, passivant's or step's energy was checked."], "members": [{"member": "HCl", "note": "In HSE06 and r²SCAN the H that is given off ends bonded to Si12, and not as a free atom.", "HSE06": -0.34, "HISS": -0.3, "LC-ωPBE": -0.24, "r²SCAN": -0.44, "r²SCAN+rVV10": -0.43, "RPBE": -0.4}, {"member": "HF", "note": "In HSE06 and r²SCAN the H that is given off ends bonded to Si11, and not as a free atom.", "HSE06": 0.02, "HISS": 0.04, "LC-ωPBE": 0.1, "r²SCAN": -0.11, "r²SCAN+rVV10": -0.1, "RPBE": -0.05}, {"member": "H₂", "note": "In HSE06 and r²SCAN the H that is given off ends bonded to Ge16, and not as a free atom. In HSE06 and r²SCAN the program warned that an end may lie above its minimum, which would make the barrier from it too low. In HSE06 the path passes a well of at least 0.55 eV, so it is more than one step, and only one of its tops was climbed. In HSE06 the path dips at least 0.55 eV under its end on that side of the top, so the barrier from that dip is higher. In r²SCAN the path dips at least 0.13 eV under its end on that side of the top, so the barrier from that dip is higher.", "HSE06": 0.6, "HISS": 0.67, "LC-ωPBE": 0.72, "r²SCAN": 0.57, "r²SCAN+rVV10": 0.57, "RPBE": 0.57}, {"member": "H₂O", "note": "In HSE06 and r²SCAN the H that is given off ends bonded to Si3, and not as a free atom. In HSE06 and r²SCAN an atom over 5 Å away moves by over 0.4 Å between the ends, so the energies may include a change in the stack itself.", "HSE06": -0.04, "HISS": -0.15, "LC-ωPBE": -0.18, "r²SCAN": -0.11, "r²SCAN+rVV10": -0.09, "RPBE": 0.13}, {"member": "NH₃", "note": "In HSE06 and r²SCAN the step between the relaxed ends differs from its name, as Si131–N290 also forms and Si6–N290 is bonded at both ends. In HSE06 and r²SCAN the H that is given off ends bonded to Si11, and not as a free atom.", "HSE06": 0.86, "HISS": 0.9, "LC-ωPBE": 0.81, "r²SCAN": 0.8, "r²SCAN+rVV10": 0.81, "RPBE": 0.82}], "agreement": {"margin": 0.05, "all methods": {"on_each_member's_sign": {"agree": 3, "disagree": 2}, "on_each_pair's_order": {"agree": 9, "disagree": 1}}, "HISS against HSE06": {"on_each_member's_sign": {"agree": 3, "disagree": 0, "too_close_to_tell": 2}, "on_each_pair's_order": {"agree": 10, "disagree": 0}, "mean_difference": 0.012, "mean_absolute_difference_as_percent_of_the_mean_size": 15.1, "mean_absolute_difference_in_changes_between_members_as_percent_of_their_mean_size": 12.5}, "LC-ωPBE against HSE06": {"on_each_member's_sign": {"agree": 3, "disagree": 0, "too_close_to_tell": 2}, "on_each_pair's_order": {"agree": 10, "disagree": 0}, "mean_difference": 0.022, "mean_absolute_difference_as_percent_of_the_mean_size": 26.3, "mean_absolute_difference_in_changes_between_members_as_percent_of_their_mean_size": 22.0}, "r²SCAN against HSE06": {"on_each_member's_sign": {"agree": 3, "disagree": 0, "too_close_to_tell": 2}, "on_each_pair's_order": {"agree": 9, "disagree": 0, "too_close_to_tell": 1}, "mean_difference": -0.078, "mean_absolute_difference_as_percent_of_the_mean_size": 21.0, "mean_absolute_difference_in_changes_between_members_as_percent_of_their_mean_size": 7.9}, "r²SCAN+rVV10 against HSE06": {"on_each_member's_sign": {"agree": 3, "disagree": 0, "too_close_to_tell": 2}, "on_each_pair's_order": {"agree": 9, "disagree": 0, "too_close_to_tell": 1}, "mean_difference": -0.068, "mean_absolute_difference_as_percent_of_the_mean_size": 18.3, "mean_absolute_difference_in_changes_between_members_as_percent_of_their_mean_size": 7.2}, "RPBE against HSE06": {"on_each_member's_sign": {"agree": 3, "disagree": 0, "too_close_to_tell": 2}, "on_each_pair's_order": {"agree": 9, "disagree": 1}, "mean_difference": -0.006, "mean_absolute_difference_as_percent_of_the_mean_size": 19.9, "mean_absolute_difference_in_changes_between_members_as_percent_of_their_mean_size": 16.8}}}, {"quantity": "the top's height over the separated reactants, with the site neutral, any molecule in the gas and any carrier at the band edge of Si₀.₇₅Ge₀.₂₅, in eV", "methods_and_checks": ["Plane-wave PAW DFT, with waves that fade out about a cutoff of 510 eV and end at 561, the one k-point (¼, ¼, ¼) and 0.01 eV of Gaussian smearing. A learned potential proposed each route, and r²SCAN and HSE06 each relaxed its ends and its elastic band, unless a member's note says otherwise. The other hybrids are single points on HSE06's path, and the other functionals on r²SCAN's. Each member has its own lowest route, so the partner atoms can differ, as well as what the series changes. A route has a start and an end. Each is this route's own local minimum, with the reactants or the products side by side, and their lowest form can lie well under it. A site alone was relaxed once from the clean stack's structure, with no search for lower forms. Against 10 measured activation energies of H₂'s reaction with dangling bonds and of the H's loss, with zero-point terms, HSE06 was 0.35 eV off on average (16% of their size). That missed our marks, but beat predicting no change between like cases. The others' mean misses were: HISS 0.36 eV (17%), r²SCAN 0.39 eV (18%). At the Si and Ge of a channel, its barriers counted from H₂ in the gas were on average 0.33 eV too low (21%), and its energies to free an H atom 0.48 eV too high (18%). Some of the measured barriers count from H₂ dissolved in the oxide, which could move that first error by 0.1 eV (6%) either way. Those are all in Si, SiGe, SiC or SiO₂, and no other material's, passivant's or step's energy was checked."], "members": [{"member": "HCl", "note": "In HSE06 and r²SCAN the H that is given off ends bonded to Si12, and not as a free atom."}, {"member": "HF", "note": "In HSE06 and r²SCAN the H that is given off ends bonded to Si11, and not as a free atom."}, {"member": "H₂", "note": "In HSE06 and r²SCAN the H that is given off ends bonded to Ge16, and not as a free atom. In HSE06 and r²SCAN the program warned that an end may lie above its minimum, which would make the barrier from it too low. In HSE06 the path passes a well of at least 0.55 eV, so it is more than one step, and only one of its tops was climbed. In HSE06 the path dips at least 0.55 eV under its end on that side of the top, so the barrier from that dip is higher. In r²SCAN the path dips at least 0.13 eV under its end on that side of the top, so the barrier from that dip is higher.", "HSE06": 1.36, "HISS": 1.34, "LC-ωPBE": 1.33, "r²SCAN": 1.27, "r²SCAN+rVV10": 1.16, "RPBE": 1.7}, {"member": "H₂O", "note": "In HSE06 and r²SCAN the H that is given off ends bonded to Si3, and not as a free atom. In HSE06 and r²SCAN an atom over 5 Å away moves by over 0.4 Å between the ends, so the energies may include a change in the stack itself.", "HSE06": 1.43, "HISS": 1.48, "LC-ωPBE": 1.47, "r²SCAN": 1.09, "r²SCAN+rVV10": 0.86, "RPBE": 1.81}, {"member": "NH₃", "note": "In HSE06 and r²SCAN the step between the relaxed ends differs from its name, as Si131–N290 also forms and Si6–N290 is bonded at both ends. In HSE06 and r²SCAN the H that is given off ends bonded to Si11, and not as a free atom.", "HSE06": 1.55, "HISS": 1.67, "LC-ωPBE": 1.76, "r²SCAN+rVV10": 0.9}]}, {"quantity": "the reaction energy between the separated reactants and products, in eV", "methods_and_checks": ["Plane-wave PAW DFT, with waves that fade out about a cutoff of 510 eV and end at 561, the one k-point (¼, ¼, ¼) and 0.01 eV of Gaussian smearing. A learned potential proposed each route, and r²SCAN and HSE06 each relaxed its ends and its elastic band, unless a member's note says otherwise. The other hybrids are single points on HSE06's path, and the other functionals on r²SCAN's. Each member has its own lowest route, so the partner atoms can differ, as well as what the series changes. A route has a start and an end. Each is this route's own local minimum, with the reactants or the products side by side, and their lowest form can lie well under it. A site alone was relaxed once from the clean stack's structure, with no search for lower forms. Against 10 measured activation energies of H₂'s reaction with dangling bonds and of the H's loss, with zero-point terms, HSE06 was 0.35 eV off on average (16% of their size). That missed our marks, but beat predicting no change between like cases. The others' mean misses were: HISS 0.36 eV (17%), r²SCAN 0.39 eV (18%). At the Si and Ge of a channel, its barriers counted from H₂ in the gas were on average 0.33 eV too low (21%), and its energies to free an H atom 0.48 eV too high (18%). Some of the measured barriers count from H₂ dissolved in the oxide, which could move that first error by 0.1 eV (6%) either way. Those are all in Si, SiGe, SiC or SiO₂, and no other material's, passivant's or step's energy was checked."], "members": [{"member": "HCl", "note": "In HSE06 and r²SCAN the H that is given off ends bonded to Si12, and not as a free atom.", "HSE06": 1.52, "HISS": 1.4, "LC-ωPBE": 1.36, "r²SCAN": 1.37, "r²SCAN+rVV10": 1.11, "RPBE": 2.09}, {"member": "HF", "note": "In HSE06 and r²SCAN the H that is given off ends bonded to Si11, and not as a free atom.", "HSE06": 0.6, "HISS": 0.46, "LC-ωPBE": 0.4, "r²SCAN": 0.48, "r²SCAN+rVV10": 0.39, "RPBE": 0.96}, {"member": "H₂", "note": "In HSE06 and r²SCAN the H that is given off ends bonded to Ge16, and not as a free atom. In HSE06 and r²SCAN the program warned that an end may lie above its minimum, which would make the barrier from it too low. In HSE06 the path passes a well of at least 0.55 eV, so it is more than one step, and only one of its tops was climbed. In HSE06 the path dips at least 0.55 eV under its end on that side of the top, so the barrier from that dip is higher. In r²SCAN the path dips at least 0.13 eV under its end on that side of the top, so the barrier from that dip is higher.", "HSE06": 1.21, "HISS": 1.13, "LC-ωPBE": 1.06, "r²SCAN": 1.32, "r²SCAN+rVV10": 1.29}]}]}